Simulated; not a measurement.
{"formula": "V5Ru6Rh", "space_group": "Immm", "property": "electric field gradients and quadrupole couplings", "method": {"name": "r²SCAN", "program": "dft", "known_error": "In our tests on 74 crystals, 83 quadrupole couplings of various elements lay typically 10% from the measured ones, and within 25% four times in five, though small ones can be far off."}, "notes": ["The gradients are for atoms at rest. Vzz is the tensor's principal value of largest size. A coupling is the size of eQVzz/h, for the isotope's tabulated quadrupole moment Q (Stone, IAEA, INDC(NDS)-0833, 2021). A site's number counts its element's sites in the structure's order."], "caution": "Some of these results are doubtful; see the notes after them.", "values": {"sites": {"V1": {"Vzz_1e21_V_per_m2": -2.71, "asymmetry": 0.24, "Vzz_axis": "along a", "isotope": "51V", "quadrupole_coupling_size_MHz": 3.41, "highest_NQR_line_MHz": 0.726}, "V2": {"Vzz_1e21_V_per_m2": -1.36, "asymmetry": 0.69, "Vzz_axis": "along c", "isotope": "51V", "quadrupole_coupling_size_MHz": 1.72, "highest_NQR_line_MHz": 0.349}, "V3": {"Vzz_1e21_V_per_m2": -0.44, "asymmetry": 0.97, "Vzz_axis": "along b", "isotope": "51V", "quadrupole_coupling_size_MHz": 0.553, "highest_NQR_line_MHz": 0.107}, "Ru1": {"Vzz_1e21_V_per_m2": 2.36, "asymmetry": 0.08, "isotope": "101Ru", "quadrupole_coupling_size_MHz": 26.3, "highest_NQR_line_MHz": 7.86}, "Ru2": {"Vzz_1e21_V_per_m2": -2.18, "asymmetry": 0.99, "isotope": "101Ru", "quadrupole_coupling_size_MHz": 24.3, "highest_NQR_line_MHz": 6.43}, "Rh": {"Vzz_1e21_V_per_m2": 1.31, "asymmetry": 0.85}}}, "structure": {"cell": {"a": 4.063, "b": 6.551, "c": 12.147}, "sites": [["V", "2a", 0, 0, 0], ["V", "4i", 0, 0, 0.358], ["V", "4j", 0.5, 0, 0.1847], ["Ru", "4h", 0, 0.2831, 0.5], ["Ru", "8l", 0, 0.228, 0.1694], ["Rh", "2d", 0.5, 0, 0.5]], "relaxed_in": "r²SCAN", "starting_structure": "a calculated one from the Alexandria database"}, "ground_state": {"method": "r²SCAN", "program": "dft", "energy_above_hull_meV_per_atom": 49, "magnetic_order": "none"}, "notes_on_the_results": {"notes": ["By Löwdin's projections, V1's d orbitals hold 3.83 electrons, and dxy + dx²−y² − (dxz + dyz)/2 − dz² is −0.12, with z along the axis of Vzz; V2's d orbitals hold 3.80 electrons, and dxy + dx²−y² − (dxz + dyz)/2 − dz² is −0.04, with z along the axis of Vzz; V3's d orbitals hold 3.81 electrons, and dxy + dx²−y² − (dxz + dyz)/2 − dz² is 0.00, with z along the axis of Vzz. These counts move charge from anions to cations, so they compare only between sites with like neighbours, and to about 0.03 electron. A positive imbalance makes Vzz more positive, but uneven p orbitals, which aren't counted, often outweigh it.", "At Ru1, Ru2 and Rh, a coarser mesh of k-points may change the gradient by up to a quarter, or by 0.04 × 10²¹ V/m² where it is small.", "Where the asymmetry is near 1, Vzz's sign and axis say little."]}, "run_times": {"this_property": ["r²SCAN single point with electric field gradients (12 atoms, 1,152 k-points): 22 s on 16 vCPUs (AMD EPYC).", "r²SCAN single point with electric field gradients (12 atoms, 540 k-points): 37 s on 4 vCPUs (AMD EPYC).", "r²SCAN single point (12 atoms, 540 k-points): 48 s on 4 vCPUs (AMD EPYC).", "Together these used 12 vCPU-minutes."]}}